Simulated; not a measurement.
{"formula": "YBiSe3", "space_group": "P2_1/m", "property": "point defect", "of": {"defect": "Se vacancy", "site": ["Se", "2e", 0.748, 0.25, -0.0154]}, "method": {"name": "DD-RSH-CAM supercell at one k-point, with the atoms held where r²SCAN+rVV10 left them after a search in PBEsol, and corrected for its size", "program": "VASP 6.6.1, with our DFT code for the band gap and the permittivities, and pydefect 0.10.1 for the correction", "known_error": "Seven anion vacancies' levels were 0.2 eV from measured ones on average."}, "notes": ["Charges from +2 to −2 were calculated, in a supercell of 50 atoms whose images lie 10.9 Å apart. There, at one mean-value k-point, away from Γ, VASP relaxed 16 defect structures with PBEsol, and then, with r²SCAN+rVV10, the best at each charge that the defect held. A relaxation stops, often at its first step in the second functional, once it is predicted to gain under 4 meV more in the first or 8 meV in the second, and that gain is counted. One that runs out of steps may have up to 50 meV left. The size correction (after Kumagai and Oba) uses a static permittivity of 12 to 38 by axis. Of three sites it is on the one that is lowest at a charge of +2, by 0.72 and 0.83 eV in PBEsol. Its other charges were started only there, and on another site its levels may differ.", "Only the nearest neighbours are listed, so longer bonds may be left out.", "The remaining notes are on the crystal's structure and ground state.", "Without spin–orbit coupling, the gap in r²SCAN+rVV10 of a compound of Pb, Bi or Po can be far wider than the real one, as it is in PbTe and Bi₂Te₃.", "With spin–orbit coupling a gap in r²SCAN+rVV10 is usually too narrow, so it needn't be nearer the real one than the gap without."], "caution": "Some of these results are doubtful; see the notes after them.", "structure": {"cell": {"a": 7.117, "b": 4.118, "c": 10.389, "beta": 100.81}, "sites": [["Y", "2e", 0.235, 0.25, 0.4784], ["Bi", "2e", 0.3505, 0.25, 0.8555], ["Se", "2e", 0.5559, 0.25, 0.3531], ["Se", "2e", 0.748, 0.25, -0.0154], ["Se", "2e", 0.9761, 0.25, 0.6638]], "relaxed_in": "r²SCAN+rVV10", "starting_structure": "a calculated one from the Alexandria database"}, "values": {"host_band_gap_eV": 2.05, "stable_charges": [2, 0, -2], "further_charges_may_be_stable": true, "transition_levels": [{"charges": "+2/0", "above_valence_band_eV": 0.93, "below_conduction_band_eV": 1.12}, {"charges": "0/-2", "above_valence_band_eV": 1.45, "below_conduction_band_eV": 0.6}]}, "ground_state": {"method": "r²SCAN+rVV10", "program": "our DFT code", "energy_above_hull_meV_per_atom": 36, "magnetic_order": "none"}, "notes_on_the_results": {"notes": ["VASP then ran DD-RSH-CAM on five of the defect's structures and on the perfect cell, with the atoms held. Those are the states that were stable in r²SCAN or might become so, and the hybrid hasn't tested any other charge. The valence-band top is the perfect cell's highest level, moved by r²SCAN's step from its k-point to the true top, and the gap of 2.1 eV is DD-RSH-CAM's by our DFT code. These values leave out spin–orbit coupling, which narrows the ground state's gap by 0.78 eV. DD-RSH-CAM's share of exact exchange falls from 100% at short range to 12% at long range, which is the inverse of the crystal's electronic permittivity, and is half way between at 0.4 Å.", "As the Fermi level rises through the gap, the defect's charge goes from +2 to 0, then −2. (+2/0) lies 0.93 eV above the valence-band top and 1.12 eV below the conduction-band bottom. It takes more than one electron at once (negative U), and there the charge +1 lies 0.18 eV higher. (0/−2) lies 1.45 eV above the valence-band top and 0.60 eV below the conduction-band bottom. It takes more than one electron at once (negative U), and there the charge −1 lies 0.25 eV higher.", "Counting from the valence-band top, the study from r²SCAN+rVV10's energies, in HSE06's gap of 1.9 eV, has (+2/0) at 0.68 eV; (0/−2) at 1.32 eV. That puts (+2/0) 1.24 eV and (0/−2) 0.60 eV below HSE06's conduction-band bottom.", "At a charge of +2, its 3 nearest Bi (at first 2.82 to 2.89 Å away) move about 0.25 Å outwards. At a charge of 0, its 3 nearest Bi (at first 2.82 to 2.89 Å away) move about 0.15 Å inwards. At a charge of −2, one Bi atom nearby moves 2.0 Å towards the site, and then has 1 Se at 2.74 Å and 2 Bi at 3.01 to 3.13 Å.", "The study in r²SCAN has these doubts, which the hybrid hasn't tested. With the Fermi level at the conduction-band bottom, Bi on Se's site and a distant vacancy of Bi together cost 1.0 eV less, so there this vacancy may turn into such a pair."]}, "run_times": {"this_property": ["Our DFT code, r²SCAN DFPT permittivity and Born charges with their ground state (10 atoms, 48 k-points, further k-points of its own for the field's response): 46 s on 16 vCPUs (AMD EPYC).", "Our DFT code, RPA@r²SCAN dielectric matrix at one q-point with its ground state (10 atoms, 2 k-points, 1,248 empty bands, 150 eV screening cutoff): 42 s on 16 vCPUs (Intel Xeon).", "Our DFT code, DD-RSH-CAM single point (10 atoms, 36 k-points): 1.7 min on 16 vCPUs (Intel Xeon).", "Our DFT code, DD-RSH-CAM's screened stand-in single point with band energies (10 atoms, 36 k-points, bands at 5 k-points): 1.9 min on 16 vCPUs (AMD EPYC).", "Our DFT code, r²SCAN single point, 2 runs (10 atoms): 10 s (36 k-points) and 18 s (144 k-points) on 4 vCPUs (AMD EPYC).", "Our DFT code, r²SCAN single point with band energies (10 atoms, 36 k-points, bands at 89 k-points): 8 s on 16 vCPUs (AMD EPYC).", "Our DFT code, r²SCAN single point with band energies, 2 runs (10 atoms, 36 k-points): 14 s (bands at 19 k-points) and 16 s (bands at 41 k-points) on 4 vCPUs (AMD EPYC).", "Our DFT code, HSE06 single point with band energies (10 atoms, 36 k-points, bands at 5 k-points): 2.4 min on 16 vCPUs (AMD EPYC).", "Our DFT code, r²SCAN single point with band energies (10 atoms, 72 k-points, bands at 4 k-points): 16 s on 4 vCPUs (AMD EPYC).", "Our DFT code, r²SCAN DFPT Γ-point phonons, permittivity and Born charges with their ground state (10 atoms, 48 k-points, further k-points of its own for the field's response): 1.7 min on 16 vCPUs (AMD EPYC).", "pydefect, finite-size charge corrections, 20 runs: 2 to 4 s each on 4 vCPUs, summing to 52 s.", "Its runs, timed or not, include those on the perfect crystal, and the semilocal search for the defect's structures."]}}